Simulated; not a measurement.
{"formula": "Ba12CuAu5", "space_group": "C2/m", "property": "Bader charges", "method": {"name": "r²SCAN+rVV10, with Bader's analysis of the density", "program": "our DFT code", "known_error": "In our tests on over 100 crystals, our DFT code's and VASP's mean charges of an element differed by 0.01 e in the median, and by about 0.3 e at most, in perchlorates, where our DFT code's match a calculation with all the electrons."}, "notes": ["Sites are numbered by element in the order of the structure's list, and are given only where an element's atoms differ by 0.05 e or more.", "A Bader charge is not an oxidation state: in a salt it's usually smaller, and in an alloy it also counts how the atoms share the space.", "Our own script averages the atoms' charges, and gives any maximum of the density on a bond between two like atoms of a non-metal or metalloid to those atoms.", "The values leave out spin–orbit coupling."], "caution": "Some of these results are doubtful; see the notes after them.", "values": {"mean_charges_e": null}, "structure": {"cell": {"a": 8.149, "b": 14.096, "c": 15.262, "beta": 100.33}, "sites": [["Ba", "4i", 0.1268, 0, 0.381], ["Ba", "4i", 0.2913, 0, 0.8823], ["Ba", "8j", 0.205, 0.1654, 0.1177], ["Ba", "8j", 0.1266, 0.3333, 0.3803], ["Cu", "2a", 0, 0, 0], ["Au", "2d", 0, 0.5, 0.5], ["Au", "4g", 0, 0.3333, 0], ["Au", "4h", 0, 0.1668, 0.5]], "relaxed_in": "r²SCAN+rVV10", "starting_structure": "a calculated one from the Alexandria database"}, "ground_state": {"method": "r²SCAN+rVV10", "program": "our DFT code", "energy_above_hull_meV_per_atom": 34, "magnetic_order": "ferromagnetic", "kind_of_order_is_decided_in_this_method": false}, "notes_on_the_results": {"notes": ["A run for this analysis departs from the ground state's: a moment differs by 0.87 μB. So one of the two isn't converged, or they are in different states. For that reason its figures, which follow, don't count as the crystal's values.", "Bader charges, in e, as each element's mean: Ba +0.80, Cu −1.46 and Au −1.63.", "Where an element's atoms differ, their charges by site are: Ba1 +0.83, Ba2 +0.75, Ba3 +0.75, Ba4 +0.86, Au1 −1.61, Au2 −1.66 and Au3 −1.61.", "The atoms' regions have mean volumes, in Å³, of: Ba 48.3, Cu 42.8 and Au 48.0.", "The remaining notes are on the crystal's structure and ground state.", "The magnetic order is undecided, since no order with opposed spins was tried. DFT often gives a metal weak moments that the real one lacks, so this one's may not be real."]}, "run_times": {"this_property": ["Our DFT code, r²SCAN+rVV10 single point with Bader charges (18 atoms, 135 k-points, spin-polarised): 9.6 min on 16 vCPUs (Intel Xeon)."]}}